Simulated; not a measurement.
{"formula": "WMoSe4", "space_group": "Cmm2", "property": "orbital make-up of the electronic states", "method": {"name": "r²SCAN+rVV10, with Löwdin's projections of the states", "program": "our DFT code", "known_error": "In our tests on 61 crystals, our DFT code and VASP agreed within 0.05 eV on a centre and 1 point on a share nine times in ten, but another choice of orbitals often changes a share by 10 to 60% of itself, and typically moves a centre by 0.1 eV, or by 0.3 for an early metal's d and 0.7 for a metal's p."}, "notes": ["Our DFT code projects the states on free atoms' orbitals, made orthogonal by Löwdin's method, and our own script averages over energy, so counts and shares are approximate.", "A shell's centre is the mean energy of the middle 80% of its filled states, over all its element's atoms, and its marks are the means around their 10% and 90% points. Its count includes its share of the bonds, so a formally empty shell has one too.", "Energies are from the valence-band top, and states are counted down to −17 eV. A shell may have gaps between its marks, so its centre is a mean and needn't be a level. Weight in a distant band can pull a mark far out, and the centre too.", "The shares of the highest filled and the lowest empty state are means over any states that are degenerate with them. Those within 0.3 eV can differ, since a flatter band nearby can outweigh that state.", "The rest of the states lies in shells that aren't named, such as most elements' outer s, or in no orbital, as between the atoms. Most metals' empty p shells aren't projected on, so their neighbours' counts and shares take in part of that weight.", "These states are calculated without spin–orbit coupling, which would split Se 4p and W 5d."], "caution": "The crystal's structure or ground state is in some doubt; see the notes after the results.", "values": {"filled_shells": {"W 5d": {"electrons_per_atom": 5.0, "centre_eV": -3.18, "lower_mark_eV": null, "upper_mark_eV": -0.9}, "Mo 4d": {"electrons_per_atom": 5.3, "centre_eV": -2.95, "lower_mark_eV": null, "upper_mark_eV": -0.8}, "Se 4p": {"electrons_per_atom": 4.2, "centre_eV": -3.6, "lower_mark_eV": -5.9, "upper_mark_eV": -1.5}}, "shares_within_0.3_eV_of_the_valence_band_top_percent": {"Mo 4d": 35, "Se 4p": 29, "W 5d": 29, "the rest": 7}, "shares_within_0.3_eV_of_the_conduction_band_bottom_percent": {"Mo 4d": 44, "Se 4p": 31, "W 5d": 18, "the rest": 7}, "shares_of_the_highest_filled_state_percent": {"Mo 4d": 37, "W 5d": 29, "Se 4p": 27, "the rest": 7}, "shares_of_the_lowest_empty_state_percent": {"Mo 4d": 49, "Se 4p": 37, "W 5d": 7, "the rest": 7}}, "structure": {"cell": {"a": 3.311, "b": 13.329, "c": 5.713}, "sites": [["W", "2a", 0, 0, 0], ["Mo", "2b", 0, 0.5, 0.4978], ["Se", "4e", 0, 0.1247, 0.3323], ["Se", "4e", 0, 0.3756, 0.8327]], "relaxed_in": "r²SCAN+rVV10", "starting_structure": "a calculated one from the Open Quantum Materials Database"}, "ground_state": {"method": "r²SCAN+rVV10", "program": "our DFT code", "energy_above_hull_meV_per_atom": 6, "magnetic_order": "none"}, "notes_on_the_results": {"notes": ["Part of W 5d lies far down, among the s bands, which pull its lower mark down to −8.1 eV, so that isn't given as a value.", "Part of Mo 4d lies far down, among the s bands, which pull its lower mark down to −7.6 eV, so that isn't given as a value.", "The remaining notes are on the crystal's structure and ground state.", "Another structure of this formula, one from the Materials Project in space group P-6m2, lies 5 meV per atom below the crystal.", "At its size, the gap in r²SCAN+rVV10 is typically 20 to 40% too narrow, by our tests, and can be under half the real one."]}, "run_times": {"this_property": ["Our DFT code, r²SCAN+rVV10 single point with density of states (6 atoms, 320 k-points, 2,890-point k-mesh for the density of states): 27 s on 16 vCPUs (AMD EPYC)."]}}